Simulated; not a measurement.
{"formula": "Ca2Ga5Al3", "space_group": "P-4m2", "property": "relaxed structure and formation energy", "method": {"name": "r²SCAN", "program": "dft", "known_error": "On alloys and other crystals with few anions or none in our tests, it missed measured formation enthalpies by 0.05 eV per atom and volumes by 1.5% on average. Its competing phases and elements may have used any of our builds. Put on one zero, their energies agreed within 0.13 meV per atom in nine of ten, but about one magnetic run in fifty ended in another state."}, "notes": ["A learned potential took the relaxation's first steps, and DFT finished it. No distortion of lower symmetry was looked for, except any that an order of spins or orbitals brings, so the crystal may be unstable against one.", "The hull is built from a list of measured and predicted phases of these elements, in the same method. Most of those were relaxed by a learned potential and then loosely by DFT, which in a few left the potential's cell as it was.", "The states at the Fermi level are averaged over about 0.1 eV.", "A label such as Ga1 counts that element's sites, in the structure's order.", "The formation energy is relative to fcc Ca, α-Ga and fcc Al.", "Our list of phases has no other structure of this formula, so none was compared."], "values": {"formation_energy_eV_per_atom": -0.344, "energy_above_hull_meV_per_atom": 65, "cohesive_energy_eV_per_atom": 3.26, "band_gap_eV": 0.0, "states_at_fermi_level_per_eV_per_atom": 0.18, "unenhanced_sommerfeld_coefficient_mJ_per_K2_per_mol_of_atoms": 0.43, "density_g_per_cm3": 4.17, "volume_Å3_per_atom": 20.3, "magnetic_order": "none", "dimensions_of_bonding": 3, "is_polar": false, "nearest_neighbours_Å": {"Ga–Al": 2.48, "Ga–Ga": 2.6, "Al–Al": 2.63, "Ca–Ga": 3.3}, "neighbours": {"Ca": "10 Ga (4 at 3.30, 4 at 3.41 and 2 at 3.51 Å) and 6 Al (4 at 3.32 and 2 at 3.51 Å)", "Ga1 and Ga2": "8 Ga (4 at 2.60 and 4 at 3.07 Å) and 4 Ca at 3.41 Å [distorted cuboctahedron]", "Ga3": "8 Al (4 at 2.63 and 4 at 3.07 Å) and 4 Ca at 3.51 Å [distorted cuboctahedron]", "Ga4": "1 Al at 2.48 Å, 4 Ga at 2.60 Å and 4 Ca at 3.30 Å", "Al1": "4 Al at 2.63 Å, 4 Ga at 3.07 Å and 4 Ca at 3.51 Å [distorted cuboctahedron]", "Al2": "3 Ga (1 at 2.48 and 2 at 2.63 Å), 2 Al at 2.63 Å and 4 Ca at 3.32 Å"}, "lowest_mixture_of_other_formulas": [{"formula": "CaGa2Al2", "space_group": "I4/mmm", "share_of_atoms": 0.75, "formation_energy_eV_per_atom": -0.405, "structure_is_from": "the Materials Project"}, {"formula": "CaGa4", "space_group": "I4/mmm", "share_of_atoms": 0.25, "formation_energy_eV_per_atom": -0.422, "structure_is_from": "the Materials Project"}], "energy_above_that_mixture_meV_per_atom": 65}, "structure": {"cell": {"a": 4.34, "c": 10.779}, "sites": [["Ca", "2g", 0, 0.5, 0.244], ["Ga", "1a", 0, 0, 0], ["Ga", "1b", 0.5, 0.5, 0], ["Ga", "1c", 0.5, 0.5, 0.5], ["Ga", "2g", 0, 0.5, 0.8675], ["Al", "1d", 0, 0, 0.5], ["Al", "2g", 0, 0.5, 0.6374]], "relaxed_in": "r²SCAN", "before_relaxation": {"source": "a calculated one from the Alexandria database", "space_group": "P-4m2", "cell": {"a": 4.361, "c": 10.945}, "sites": [["Ca", "2g", 0, 0.5, 0.248], ["Ga", "1a", 0, 0, 0], ["Ga", "1b", 0.5, 0.5, 0], ["Ga", "1c", 0.5, 0.5, 0.5], ["Ga", "2g", 0, 0.5, 0.8656], ["Al", "1d", 0, 0, 0.5], ["Al", "2g", 0, 0.5, 0.6362]]}}, "notes_on_the_results": {"notes": ["No moments survive from a start with parallel spins.", "Its electrons could fill whole bands, but these overlap the next by at least 0.82 eV."]}, "run_times": {"relaxation_and_ground_state": ["The learned potential PET-MAD, first guess at the structure, which DFT may not use (10 atoms): 9 s on 4 vCPUs (AMD EPYC).", "r²SCAN single point, 4 runs (10 atoms): from 10 s (192 k-points, light settings) to 20 s (192 k-points, spin-polarised, light settings) on 4 vCPUs (Intel Xeon), summing to 64 s.", "r²SCAN relaxation (10 atoms, 196 k-points, 6 steps): 12 s on 16 vCPUs (Intel Xeon).", "r²SCAN single point with band energies (10 atoms, 256 k-points, bands at 121 k-points): 5 s on 16 vCPUs (AMD EPYC).", "Together these used 9.4 vCPU-minutes."]}}